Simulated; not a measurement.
{"formula": "BaZn2As2", "space_group": "Fddd", "property": "spin–orbit splittings at the band edges", "method": {"name": "r²SCAN with spin–orbit coupling", "program": "dft", "known_error": "In our tests on 11 semiconductors with no atom heavier than tellurium, r²SCAN's split-off energies were typically 5% under the measured ones (in Carrier and Wei, arXiv:cond-mat/0403409), while its gaps are usually too narrow, and its spin splittings have had only one test against measurement (Sakano et al., arXiv:1205.3005)."}, "notes": ["The bands, and so the gap, were made self-consistent with spin–orbit coupling, with no atom moved.", "The crystal has an inversion, which with time reversal keeps every level twofold, so no band's spins are split."], "caution": "The crystal's structure or ground state is in some doubt; see the notes after the results.", "values": {"r²SCAN_gap_without_the_coupling_eV": 0.46, "r²SCAN_gap_with_the_coupling_eV": 0.4, "valence_top_at": "Γ", "conduction_bottom_at": "Γ", "valence_spin_splitting_meV": 0, "valence_spin_splitting_coefficient_α_eV_Å": 0, "conduction_spin_splitting_meV": 0, "conduction_spin_splitting_coefficient_α_eV_Å": 0}, "measured": ["Measured on BaZn2As2 (tetragonal ThCr2Si2-type (beta), I4/mmm): band gap 0.23 eV (ceramic, four-probe dc conductivity)."], "structure": {"origin_choice": 2, "cell": {"a": 8.235, "b": 10.699, "c": 10.869}, "sites": [["Ba", "8a", 0.125, 0.125, 0.125], ["Zn", "16f", 0.125, 0.4958, 0.125], ["As", "16g", 0.125, 0.125, 0.4287]], "relaxed_in": "r²SCAN+rVV10", "starting_structure": "a calculated one from the Alexandria database"}, "ground_state": {"method": "r²SCAN+rVV10", "program": "dft", "energy_above_hull_meV_per_atom": 59, "magnetic_order": "none"}, "notes_on_the_results": {"notes": ["Without the coupling, neither edge is a threefold level that lies clear of the other bands, so no split-off energy is given.", "The remaining notes are on the crystal's structure and ground state.", "The crystal lies 59 meV per atom above another structure of this formula, a measured one (COD 7221354) in space group Pnma.", "In r²SCAN+rVV10, a gap as narrow as this crystal's is often half the real one, or less."]}, "run_times": {"this_property": ["r²SCAN single point, 2 runs (10 atoms): 7 s (45 k-points) and 16 s (192 k-points) on 4 vCPUs.", "r²SCAN single point with band energies (10 atoms, 105 k-points, bands at 95 k-points): 10 s on 16 vCPUs (AMD EPYC).", "r²SCAN single point with band energies, 3 runs (10 atoms, 105 k-points): from 10 s (bands at 4 k-points) to 11 s (bands at 5 k-points) on 4 vCPUs (AMD EPYC), summing to 31 s.", "r²SCAN+SOC single point with band energies (10 atoms, 4×4×4 k-mesh, with a search for the band edges over many further k-points): 8 s on 16 vCPUs (AMD EPYC).", "Together these used 8.4 vCPU-minutes."]}}